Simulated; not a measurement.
{"formula": "Sr2LaAu3", "space_group": "Cmmm", "property": "relaxed structure and formation energy", "method": {"name": "r²SCAN", "program": "dft", "known_error": "On alloys and other crystals with few anions or none in our tests, it missed measured formation enthalpies by 0.05 eV per atom and volumes by 1.5% on average. Its competing phases and elements may have used any of our builds. Put on one zero, their energies agreed within 0.13 meV per atom in nine of ten, but about one magnetic run in fifty ended in another state."}, "notes": ["A learned potential took the relaxation's first steps, and DFT finished it. No distortion of lower symmetry was looked for, except any that an order of spins or orbitals brings, so the crystal may be unstable against one.", "The values with spin–orbit coupling rest on a further run, with no atom moved. All the others leave it out.", "The hull is built from a list of measured and predicted phases of these elements, in the same method. Most of those were relaxed by a learned potential and then loosely by DFT, which in a few left the potential's cell as it was.", "In our tests the cohesive energies of 22 transition metals missed by 0.4 eV per atom on average, and a compound carries its elements' errors in proportion.", "The states at the Fermi level are averaged over about 0.1 eV.", "A label such as Sr1 counts that element's sites, in the structure's order.", "The formation energy is relative to fcc Sr (ferromagnetic in r²SCAN, unlike the real metal; the moments lower that metal by about 8 meV per Sr atom), double hcp La and fcc Au.", "Our list of phases has no other structure of this formula, so none was compared."], "structure": {"cell": {"a": 5.362, "b": 16.165, "c": 7.606}, "sites": [["Sr", "2a", 0, 0, 0], ["Sr", "2d", 0, 0, 0.5], ["Sr", "4i", 0, 0.333, 0], ["La", "4j", 0, 0.3369, 0.5], ["Au", "4l", 0, 0.5, 0.2563], ["Au", "8n", 0, 0.1737, 0.2738]], "relaxed_in": "r²SCAN", "before_relaxation": {"source": "a calculated one from the Alexandria database", "space_group": "Cmmm", "cell": {"a": 5.401, "b": 16.25, "c": 7.659}, "sites": [["Sr", "2a", 0, 0, 0], ["Sr", "2d", 0, 0, 0.5], ["Sr", "4i", 0, 0.3332, 0], ["La", "4j", 0, 0.337, 0.5], ["Au", "4l", 0, 0.5, 0.2582], ["Au", "8n", 0, 0.174, 0.2747]]}}, "values": {"formation_energy_eV_per_atom": -0.804, "energy_above_hull_meV_per_atom": 44, "cohesive_energy_eV_per_atom": 3.77, "band_gap_eV": 0.0, "states_at_fermi_level_per_eV_per_atom": 0.69, "unenhanced_sommerfeld_coefficient_mJ_per_K2_per_mol_of_atoms": 1.62, "density_g_per_cm3": 9.12, "volume_Å3_per_atom": 27.47, "magnetic_order": "none", "formation_energy_with_spin_orbit_eV_per_atom": -0.811, "band_gap_with_spin_orbit_eV": 0.0, "states_at_fermi_level_with_spin_orbit_per_eV_per_atom": 0.66, "dimensions_of_bonding": 3, "is_polar": false, "nearest_neighbours_Å": {"La–Au": 3.15, "Sr–Au": 3.26}, "neighbours": {"Sr1": "8 Au (4 at 3.32 and 4 at 3.50 Å) and 6 Sr at 3.80 Å", "Sr2": "8 Au (4 at 3.26 and 4 at 3.29 Å), 4 La at 3.76 Å and 2 Sr at 3.80 Å", "Sr3": "8 Au (2 at 3.31, 2 at 3.33 and 4 at 3.40 Å), 4 Sr (2 at 3.79 and 2 at 3.80 Å) and 2 La at 3.80 Å", "La": "8 Au (2 at 3.15, 4 at 3.19 and 2 at 3.22 Å), 4 Sr (2 at 3.76 and 2 at 3.80 Å) and 2 La at 3.88 Å", "Au1": "2 La at 3.22 Å and 6 Sr (2 at 3.26, 2 at 3.32 and 2 at 3.33 Å)", "Au2": "3 La (1 at 3.15 and 2 at 3.19 Å), 5 Sr at 3.29 to 3.50 Å and 1 Au at 3.44 Å"}, "lowest_mixture_of_other_formulas": [{"formula": "SrAu", "space_group": "P2_1/m", "share_of_atoms": 0.667, "formation_energy_eV_per_atom": -0.822, "structure_is_from": "the Materials Project"}, {"formula": "LaAu", "space_group": "Cmcm", "share_of_atoms": 0.333, "formation_energy_eV_per_atom": -0.9, "structure_is_from": "the Materials Project"}], "energy_above_that_mixture_meV_per_atom": 44}, "notes_on_the_results": {"notes": ["No lower state came from starting with parallel spins."]}, "run_times": {"relaxation_and_ground_state": ["The learned potential PET-MAD, first guess at the structure, which DFT may not use (12 atoms): 12 s on 4 vCPUs (Intel Xeon).", "r²SCAN single point, 4 runs (12 atoms): from 15 s (120 k-points, light settings) to 23 s (120 k-points, spin-polarised, light settings) on 4 vCPUs (AMD EPYC), summing to 81 s.", "r²SCAN single point (12 atoms, 270 k-points): 13 s on 16 vCPUs (AMD EPYC).", "r²SCAN relaxation (12 atoms, 144 k-points, 4 steps): 13 s on 16 vCPUs (AMD EPYC).", "r²SCAN single point with band energies (12 atoms, 144 k-points, bands at 116 k-points): 18 s on 16 vCPUs (Intel Xeon).", "r²SCAN single point with density of states (12 atoms, 72 k-points, 576-point k-mesh for the density of states): 10 s on 16 vCPUs (AMD EPYC).", "r²SCAN+SOC single point with density of states (12 atoms, 72 k-points, 576-point k-mesh for the density of states): 51 s on 16 vCPUs (AMD EPYC).", "Together these used 34 vCPU-minutes."]}}